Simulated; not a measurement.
{"formula": "IrAl3", "space_group": "P6_3/mmc", "property": "Bader charges", "method": {"name": "r²SCAN, with Bader's analysis of the density", "program": "our DFT code", "known_error": "In our tests on over 100 crystals, our DFT code's and VASP's mean charges of an element differed by 0.01 e in the median, and by about 0.3 e at most, in perchlorates, where our DFT code's match a calculation with all the electrons."}, "notes": ["Sites are numbered by element in the order of the structure's list, and are given only where an element's atoms differ by 0.05 e or more.", "A Bader charge is not an oxidation state: in a salt it's usually smaller, and in an alloy it also counts how the atoms share the space.", "Our own script averages the atoms' charges, and gives any maximum of the density on a bond between two like atoms of a non-metal or metalloid to those atoms.", "Electrons between the atoms, as in an electride, count as an atom's unless the density has a maximum there.", "The values leave out spin–orbit coupling."], "values": {"mean_charges_e": {"Ir": -5.81, "Al": 1.94}, "charges_of_unlike_sites_e": {"Al1": 2.01, "Al2": 1.9}, "mean_basin_volumes_Å3": {"Ir": 41.4, "Al": 6.6}}, "structure": {"cell": {"a": 4.271, "c": 7.743}, "sites": [["Ir", "2c", "1/3", "2/3", 0.25], ["Al", "2b", 0, 0, 0.25], ["Al", "4f", "1/3", "2/3", 0.5798]], "relaxed_in": "r²SCAN", "starting_structure": "a calculated one from the Materials Project"}, "ground_state": {"method": "r²SCAN", "program": "our DFT code", "energy_above_hull_meV_per_atom": 0, "magnetic_order": "none"}, "run_times": {"this_property": ["Our DFT code, r²SCAN single point with Bader charges (8 atoms, 1,008 k-points): 8 s on 4 vCPUs (AMD EPYC)."]}}